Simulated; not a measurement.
{"formula": "SrPdO3", "space_group": "Pnma", "property": "Bader charges", "method": {"name": "r²SCAN, with Bader's analysis of the density", "program": "our DFT code", "known_error": "In our tests on over 100 crystals, our DFT code's and VASP's mean charges of an element differed by 0.01 e in the median, and by about 0.3 e at most, in perchlorates, where our DFT code's match a calculation with all the electrons."}, "notes": ["A Bader charge is not an oxidation state: in a salt it's usually smaller, and in an alloy it also counts how the atoms share the space.", "Our own script averages the atoms' charges, and gives any maximum of the density on a bond between two like atoms of a non-metal or metalloid to those atoms."], "caution": "The crystal's structure or ground state is in some doubt; see the notes after the results.", "structure": {"cell": {"a": 5.595, "b": 7.906, "c": 5.59}, "sites": [["Sr", "4c", 0.0442, 0.25, 0.4918], ["Pd", "4a", 0, 0, 0], ["O", "4c", 0.4896, 0.25, 0.5783], ["O", "8d", 0.2059, 0.5393, 0.7051]], "relaxed_in": "r²SCAN", "starting_structure": "a calculated one from the Open Quantum Materials Database"}, "values": {"mean_charges_e": {"Sr": 1.63, "Pd": 1.45, "O": -1.03}, "mean_basin_volumes_Å3": {"Sr": 15.1, "Pd": 11.1, "O": 11.9}}, "ground_state": {"method": "r²SCAN", "program": "our DFT code", "energy_above_hull_meV_per_atom": 43, "magnetic_order": "none"}, "notes_on_the_results": {"notes": ["The remaining notes are on the crystal's structure and ground state.", "Another structure of this formula, one from OQMD in space group C222_1, lies 34 meV per atom below the crystal.", "In r²SCAN, a gap as narrow as this crystal's is often half the real one, or less."]}, "run_times": {"this_property": ["Our DFT code, r²SCAN single point with Bader charges (20 atoms, 150 k-points): 29 s on 4 vCPUs (AMD EPYC)."]}}